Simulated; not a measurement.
{"material": "amorphous Al₀.₆Ti₀.₄O₁.₂₄N₀.₃₁ on GaN", "family": "amorphous insulators on GaN and silicon carbide", "design": {"channel": "GaN", "host": "Al", "guest": "Ti", "share": 0.4, "nitrogen": 0.2}, "what": "one cell of amorphous Al₀.₆Ti₀.₄O₁.₂₄N₀.₃₁", "formula": "Al27Ti18N13O57", "method": "Quenched from the melt with the learned potential PET-MAD, which also gave the vibrations, and relaxed with its cell in r²SCAN (our DFT code). The gap with vibrations is from one snapshot, so its difference from the gap at rest is noisy. A gap is at Γ. It passes over one filled level for every 20 anions, and up to as many empty ones that are spread over fewer than ten atoms. The optical permittivity is from r²SCAN in VASP.", "check_against_measurements": {"summary": "Barriers for holes were compared with 18 photoemission values from three groups, mostly of simple oxides on GaN. A change of insulator within one group's values was 0.63 eV off, against 1.03 eV for predicting no change, but among the metal oxides alone it was hardly better than predicting no change. Barriers for electrons failed the same check (1.6 eV off, no better than no change), and oxynitrides, the interface's own dipole and the other properties are unchecked.", "properties": {"barrier for holes": {"bar": "missed, with an error in a change of 0.63 eV, where 0.5 was allowed and predicting no change gives 1.03", "least_change_taken_as_resolved": "0.65 eV"}}, "failed": {"barrier for electrons": "an error in a change of 1.63 eV, against a bar of 0.50 and 1.60 for predicting no change"}}, "known_limit": "Against 12 measured cases on GaN and SiC, ten of this method's conduction edges were within about 0.8 eV, as often high as low. MgO's was about 3 eV too low, and that of an oxide of Al and Ti 1.5 eV too high. So a change in the barrier for electrons between insulators was no better than predicting none.", "caveats": ["By our own rule, a cell is partly crystallised if its cations' strongest Bragg peak is over half a perfect crystal's. Glassy ones have 0.15 to 0.4 of it, and some lie between.", "The hybrid's gaps of these glasses can miss those of real films by about 2 eV either way. Silica's is 9.9 eV against a measured 8.9 (Afanas'ev and Stesmans, 2000), and MgO's barriers on GaN are 2.3 eV for holes and 0.1 for electrons, against a measured 1.2 and 2.8 (Supardan and colleagues, 2019)."], "quench_ps": 14.1, "partly_crystallised": false, "density_g_cm3": 3.181, "optical_permittivity_zz": 4.058, "gap_ev": {"r2scan": 2.813, "hse06": 3.852, "dielectric_dependent_pbe0": 4.58, "dielectric_dependent_pbe0_with_vibrations": 4.408}, "cations": {"Al": {"anions_around": 4.407, "median_bond_angstrom": 1.808}, "Ti": {"anions_around": 5.556, "median_bond_angstrom": 1.956}}, "largest_force_left_ev_angstrom": 0.059, "structure_from_learned_potential": {"lattice_angstrom": [[11.176, 0.0, 0.0], [0.0, 11.176, 0.0], [0.0, 0.0, 11.176]], "sites_fractional": [["O", 0.5021, 0.4675, 0.3376], ["O", 0.4102, 0.5425, 0.8212], ["O", 0.1311, 0.6652, 0.1476], ["O", 0.6756, 0.4232, 0.1569], ["Al", 0.4578, 0.5585, 0.6604], ["O", 0.7956, 0.902, 0.531], ["O", 0.8513, 0.4565, 0.5895], ["Al", 0.9792, 0.7211, 0.1181], ["Ti", 0.7985, 0.9892, 0.8806], ["Al", 0.198, 0.471, 0.5294], ["N", 0.168, 0.5551, 0.676], ["Al", 0.2225, 0.9001, 0.8979], ["Al", 0.9043, 0.7604, 0.8519], ["O", 0.008, 0.1966, 0.8918], ["Al", 0.638, 0.779, 0.9619], ["O", 0.388, 0.068, 0.0512], ["Al", 0.3316, 0.4546, 0.0462], ["Ti", 0.059, 0.0731, 0.023], ["Al", 0.2764, 0.1902, 0.4278], ["Al", 0.7815, 0.5148, 0.0747], ["O", 0.7539, 0.1673, 0.9315], ["N", 0.5304, 0.92, 0.6357], ["O", 0.1319, 0.9305, 0.0272], ["O", 0.3803, 0.8982, 0.846], ["Al", 0.197, 0.7282, 0.6575], ["Ti", 0.1751, 0.441, 0.8], ["O", 0.8398, 0.3899, 0.9966], ["N", 0.6453, 0.6588, 0.2792], ["O", 0.8815, 0.7203, 0.4018], ["N", 0.8489, 0.0321, 0.3184], ["O", 0.5738, 0.2452, 0.3196], ["Al", 0.8001, 0.6265, 0.3044], ["O", 0.9308, 0.8383, 0.2098], ["Ti", 0.2401, 0.6541, 0.2721], ["Ti", 0.5483, 0.987, 0.0815], ["O", 0.0753, 0.0766, 0.6691], ["Ti", 0.5099, 0.9828, 0.7923], ["Al", 0.7049, 0.3989, 0.6361], ["N", 0.9069, 0.9165, 0.7758], ["O", 0.1355, 0.7265, 0.379], ["O", 0.4931, 0.019, 0.2419], ["N", 0.7927, 0.2204, 0.2052], ["O", 0.3603, 0.7072, 0.6896], ["O", 0.1548, 0.855, 0.755], ["Al", 0.8905, 0.8913, 0.4002], ["Ti", 0.3464, 0.1815, 0.9149], ["O", 0.5491, 0.7145, 0.8524], ["O", 0.8678, 0.6377, 0.7599], ["N", 0.4112, 0.679, 0.2573], ["N", 0.0059, 0.7045, 0.9594], ["O", 0.6517, 0.0998, 0.4657], ["Ti", 0.9686, 0.5443, 0.6812], ["Al", 0.9352, 0.1745, 0.2867], ["Ti", 0.4233, 0.8567, 0.2581], ["O", 0.2064, 0.076, 0.8881], ["Ti", 0.4244, 0.1932, 0.1635], ["O", 0.0419, 0.1346, 0.1698], ["O", 0.6759, 0.615, 0.0049], ["O", 0.6005, 0.3621, 0.9099], ["O", 0.482, 0.8469, 0.4086], ["Al", 0.1509, 0.6484, 0.9883], ["Al", 0.3508, 0.4261, 0.3124], ["O", 0.8028, 0.4755, 0.349], ["Al", 0.5188, 0.6232, 0.3777], ["O", 0.6159, 0.9468, 0.9208], ["O", 0.5913, 0.2672, 0.6569], ["O", 0.2664, 0.7397, 0.936], ["O", 0.4091, 0.203, 0.5247], ["O", 0.4644, 0.5393, 0.0358], ["N", 0.3646, 0.2937, 0.0435], ["O", 0.5824, 0.1765, 0.1026], ["O", 0.7829, 0.3163, 0.7574], ["O", 0.2667, 0.5296, 0.4007], ["Al", 0.124, 0.1695, 0.7838], ["Al", 0.3932, 0.72, 0.8456], ["Al", 0.0181, 0.678, 0.4647], ["Ti", 0.6851, 0.1089, 0.2786], ["N", 0.5284, 0.8168, 0.0964], ["O", 0.371, 0.4447, 0.5988], ["Al", 0.8574, 0.9659, 0.1648], ["Ti", 0.641, 0.2281, 0.8088], ["O", 0.0313, 0.9124, 0.4742], ["Al", 0.6527, 0.3951, 0.3209], ["O", 0.7013, 0.9835, 0.1483], ["Al", 0.1836, 0.9001, 0.4106], ["O", 0.6062, 0.5077, 0.7115], ["O", 0.7003, 0.0578, 0.7393], ["O", 0.209, 0.3089, 0.5194], ["Al", 0.9015, 0.3201, 0.8652], ["Ti", 0.4319, 0.8106, 0.5578], ["O", 0.3311, 0.268, 0.2975], ["Al", 0.5654, 0.235, 0.4928], ["O", 0.0367, 0.7267, 0.6126], ["N", 0.2519, 0.2793, 0.7748], ["Ti", 0.7196, 0.2734, 0.0704], ["O", 0.6583, 0.3673, 0.4831], ["O", 0.0356, 0.5175, 0.4807], ["O", 0.5014, 0.6499, 0.5307], ["O", 0.9031, 0.0109, 0.0187], ["Ti", 0.6796, 0.9913, 0.585], ["O", 0.2808, 0.4912, 0.1885], ["O", 0.7861, 0.8218, 0.9422], ["O", 0.2069, 0.5017, 0.9574], ["Al", 0.9119, 0.4136, 0.446], ["Ti", 0.5633, 0.5223, 0.8853], ["Al", 0.3339, 0.2966, 0.6298], ["O", 0.9644, 0.2806, 0.3928], ["O", 0.2257, 0.0504, 0.406], ["O", 0.2635, 0.831, 0.538], ["Ti", 0.5421, 0.65, 0.1481], ["O", 0.2653, 0.856, 0.2709], ["N", 0.0133, 0.4207, 0.7928], ["N", 0.4787, 0.1423, 0.8257], ["O", 0.8735, 0.608, 0.1627], ["Ti", 0.0274, 0.9244, 0.6574]]}, "structure_after_r2scan": {"lattice_angstrom": [[11.143, 0.134, 0.065], [0.134, 10.894, -0.26], [0.065, -0.26, 11.552]], "sites_fractional": [["O", 0.504, 0.4799, 0.3426], ["O", 0.4087, 0.5429, 0.8134], ["O", 0.1365, 0.6666, 0.141], ["O", 0.6733, 0.4277, 0.1674], ["Al", 0.4649, 0.5537, 0.6555], ["O", 0.8205, 0.9467, 0.5613], ["O", 0.8605, 0.4359, 0.5919], ["Al", 0.9773, 0.7021, 0.1139], ["Ti", 0.7945, 0.9807, 0.8951], ["Al", 0.2034, 0.4744, 0.5261], ["N", 0.1635, 0.5571, 0.6725], ["Al", 0.2237, 0.9077, 0.8863], ["Al", 0.907, 0.7519, 0.8589], ["O", 0.0045, 0.2026, 0.8956], ["Al", 0.6352, 0.7704, 0.967], ["O", 0.3881, 0.0624, 0.0285], ["Al", 0.3257, 0.4545, 0.0471], ["Ti", 0.05, 0.0781, 0.0182], ["Al", 0.2903, 0.1902, 0.4211], ["Al", 0.7772, 0.5126, 0.083], ["O", 0.7433, 0.1624, 0.9371], ["N", 0.5389, 0.9274, 0.6317], ["O", 0.1303, 0.9358, 0.0128], ["O", 0.383, 0.8994, 0.8334], ["Al", 0.1969, 0.7331, 0.6541], ["Ti", 0.1794, 0.4478, 0.7964], ["O", 0.834, 0.3866, 0.0001], ["N", 0.6444, 0.6685, 0.2763], ["O", 0.8744, 0.7432, 0.4078], ["N", 0.858, 0.036, 0.3153], ["O", 0.5988, 0.2531, 0.3298], ["Al", 0.8008, 0.6421, 0.3062], ["O", 0.9209, 0.8228, 0.1968], ["Ti", 0.2349, 0.6534, 0.2688], ["Ti", 0.5408, 0.9771, 0.0873], ["O", 0.0584, 0.0821, 0.6758], ["Ti", 0.5201, 0.9795, 0.7932], ["Al", 0.7155, 0.3853, 0.6386], ["N", 0.9104, 0.9131, 0.7954], ["O", 0.1287, 0.7266, 0.377], ["O", 0.4579, 0.0186, 0.2295], ["N", 0.7965, 0.2136, 0.1928], ["O", 0.3635, 0.7069, 0.6849], ["O", 0.1527, 0.8613, 0.7515], ["Al", 0.8906, 0.9174, 0.4212], ["Ti", 0.3456, 0.1798, 0.9007], ["O", 0.5507, 0.7083, 0.8546], ["O", 0.8707, 0.6384, 0.7528], ["N", 0.4073, 0.6732, 0.251], ["N", 0.0037, 0.6863, 0.96], ["O", 0.6459, 0.0785, 0.4473], ["Ti", 0.9731, 0.5397, 0.6754], ["Al", 0.9401, 0.1787, 0.2731], ["Ti", 0.4157, 0.8546, 0.2627], ["O", 0.2053, 0.0804, 0.878], ["Ti", 0.4066, 0.1874, 0.1441], ["O", 0.0511, 0.1433, 0.1623], ["O", 0.6733, 0.6088, 0.0091], ["O", 0.5955, 0.3554, 0.9115], ["O", 0.4794, 0.8271, 0.4082], ["Al", 0.157, 0.6572, 0.9854], ["Al", 0.3577, 0.4296, 0.3116], ["O", 0.7969, 0.4919, 0.3647], ["Al", 0.5179, 0.6468, 0.3793], ["O", 0.6087, 0.942, 0.9334], ["O", 0.6432, 0.2125, 0.6356], ["O", 0.2664, 0.7462, 0.9254], ["O", 0.4201, 0.2067, 0.5199], ["O", 0.4587, 0.5354, 0.0295], ["N", 0.3512, 0.2895, 0.0317], ["O", 0.5715, 0.18, 0.1141], ["O", 0.7843, 0.3178, 0.7689], ["O", 0.2653, 0.5313, 0.3996], ["Al", 0.1184, 0.1757, 0.7842], ["Al", 0.3946, 0.7214, 0.8371], ["Al", 0.0118, 0.6924, 0.4668], ["Ti", 0.6925, 0.1114, 0.2805], ["N", 0.5232, 0.8085, 0.0989], ["O", 0.3676, 0.446, 0.5962], ["Al", 0.8515, 0.9557, 0.1673], ["Ti", 0.6525, 0.2183, 0.8129], ["O", 0.0356, 0.92, 0.4787], ["Al", 0.6539, 0.4098, 0.3366], ["O", 0.6915, 0.9756, 0.1642], ["Al", 0.1846, 0.8993, 0.4186], ["O", 0.6038, 0.4869, 0.7132], ["O", 0.6965, 0.0395, 0.7623], ["O", 0.2112, 0.3077, 0.513], ["Al", 0.9052, 0.3322, 0.8692], ["Ti", 0.4356, 0.812, 0.5627], ["O", 0.3413, 0.2659, 0.2939], ["Al", 0.577, 0.2312, 0.4871], ["O", 0.0352, 0.7375, 0.6113], ["N", 0.2504, 0.2803, 0.7655], ["Ti", 0.7111, 0.2724, 0.0765], ["O", 0.6502, 0.3774, 0.4971], ["O", 0.0304, 0.5272, 0.4834], ["O", 0.5111, 0.6487, 0.5341], ["O", 0.8949, 0.0129, 0.0312], ["Ti", 0.6787, 0.0239, 0.5948], ["O", 0.2828, 0.4852, 0.1906], ["O", 0.7834, 0.8124, 0.946], ["O", 0.2119, 0.5043, 0.9534], ["Al", 0.9122, 0.4205, 0.4451], ["Ti", 0.5556, 0.5164, 0.8853], ["Al", 0.3292, 0.2953, 0.6229], ["O", 0.9643, 0.2878, 0.3796], ["O", 0.2396, 0.0469, 0.4125], ["O", 0.2658, 0.8268, 0.5376], ["Ti", 0.5425, 0.641, 0.1512], ["O", 0.2581, 0.8508, 0.2751], ["N", 0.0175, 0.422, 0.7903], ["N", 0.4835, 0.1467, 0.8122], ["O", 0.8769, 0.5933, 0.1715], ["Ti", 0.012, 0.9271, 0.6643]]}, "run_times": ["r²SCAN and HSE06 on the channel's crystal in our DFT code (4 atoms): 11 s on 16 vCPUs (Intel Xeon).", "melt, quench and vibrations of the glass with PET-MAD, 6 runs (115 atoms): 2,244 to 2,670 s each on 4 vCPUs (AMD EPYC).", "r²SCAN relaxation of the glass in our DFT code, 6 runs (115 atoms): 169 to 391 s each on 16 vCPUs (AMD EPYC, Intel Xeon).", "levels of the glass in our DFT code, once with HSE06 and twice with dielectric-dependent PBE0, 6 runs (115 atoms): 301 to 462 s each on 16 vCPUs (AMD EPYC, Intel Xeon).", "melt and quench of the insulator on the channel with PET-MAD, 10 runs (303 atoms): 858 to 2,095 s each on 16 vCPUs (AMD EPYC, Intel Xeon).", "r²SCAN relaxation of the stack in our DFT code, 10 runs (393 atoms): 319 to 737 s each on 16 vCPUs (AMD EPYC, Intel Xeon)."]}